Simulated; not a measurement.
{"formula": "LaPd", "space_group": "Pnma", "property": "orbital make-up of the electronic states", "method": {"name": "r²SCAN, with Löwdin's projections of the states", "program": "our DFT code", "known_error": "In our tests on 61 crystals, our DFT code and VASP agreed within 0.05 eV on a centre and 1 point on a share nine times in ten, but another choice of orbitals often changes a share by 10 to 60% of itself, and typically moves a centre by 0.1 eV, or by 0.3 for an early metal's d and 0.7 for a metal's p."}, "notes": ["Our DFT code projects the states on free atoms' orbitals, made orthogonal by Löwdin's method, and our own script averages over energy, so counts and shares are approximate.", "A shell's centre is the mean energy of the middle 80% of its filled states, over all its element's atoms, and its marks are the means around their 10% and 90% points. Its count includes its share of the bonds, so a formally empty shell has one too.", "Energies are from the Fermi level, and states are counted down to −12 eV, or −17 for La 5d. A shell may have gaps between its marks, so its centre is a mean and needn't be a level. Weight in a distant band can pull a mark far out, and the centre too.", "Densities of states are of both spins, and are converged to about 5%, except beside narrow peaks and in dips. Those at the Fermi level are averaged over about 0.1 eV, so beside a steep edge they take in its tail.", "The rest of the states lies in shells that aren't named, such as most elements' outer s, or in no orbital, as between the atoms. Most metals' empty p shells aren't projected on, so their neighbours' counts and shares take in part of that weight.", "The d shell of La is wide enough to take in part of the neighbours' states, so its weight in the filled states and at the Fermi level can be too high.", "The f shell of La is empty in the free atom, so its count is mixed in from other states, and its weight in the filled states and at the Fermi level depends much on the projection."], "structure": {"cell": {"a": 7.474, "b": 4.737, "c": 5.771}, "sites": [["La", "4c", 0.1858, 0.25, 0.1445], ["Pd", "4c", 0.0427, 0.25, 0.6538]], "relaxed_in": "r²SCAN", "starting_structure": "a calculated one from the Alexandria database"}, "values": {"filled_shells": {"La 5d": {"electrons_per_atom": 2.1, "centre_eV": -2.11, "lower_mark_eV": -4.1, "upper_mark_eV": -0.3}, "La 4f": {"electrons_per_atom": 0.2, "centre_eV": -2.29, "lower_mark_eV": -3.9, "upper_mark_eV": -0.3}, "Pd 4d": {"electrons_per_atom": 9.2, "centre_eV": -3.35, "lower_mark_eV": -4.1, "upper_mark_eV": -2.6}}, "states_at_the_fermi_level_per_eV_per_atom": 0.64, "mean_states_per_eV_per_atom_in_ranges_from_the_fermi_level": {"−1.5 to 0 eV": 0.44, "−0.3 to 0 eV": 0.57, "0 to 0.3 eV": 0.81, "0 to 1.5 eV": 1.09}, "shares_at_the_fermi_level_percent": {"La 5d": 67, "Pd 4d": 8, "La 4f": 6, "the rest": 19}, "states_at_the_fermi_level_per_eV_per_atom_of_its_element": {"La 5d": 0.85, "La 4f": 0.076, "Pd 4d": 0.1}}, "ground_state": {"method": "r²SCAN", "program": "our DFT code", "energy_above_hull_meV_per_atom": 0, "magnetic_order": "none"}, "notes_on_the_results": {"notes": ["Within 1.5 eV of the Fermi level the density of states, per eV and atom and averaged over about 0.1 eV, is highest (1.86) at the upper end of that range. Within 1.5 eV of the Fermi level it is lowest (0.065) at −1.05 eV."]}, "run_times": {"this_property": ["Our DFT code, r²SCAN single point with density of states (8 atoms, 240 k-points, 1,512-point k-mesh for the density of states): 29 s on 16 vCPUs (AMD EPYC)."]}}